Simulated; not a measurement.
{"formula": "CsRb2Mn3Cl9", "space_group": "R-3m", "property": "refractive index and optical absorption", "method": {"name": "r²SCAN+U+rVV10 by independent particles, moved to HSE06's gap, without excitons, local fields, phonons or spin–orbit coupling", "program": "dft", "known_error": "We have no test on magnets, and in our tests on 54 other crystals with direct gaps over 1.2 eV, it missed the refractive index measured below the gap by 3% on average."}, "notes": ["In a magnet one shift for all transitions is crude, and those within an ion's own shell, which colour many such crystals, are missing.", "The onsets share the error of HSE06's gap. We have no test on such salts of divalent manganese, and in our tests on ten ionic halides without moments, to which it gave 4 to 6 eV, HSE06 was 1.1 to 2.6 eV narrower than the measured band gap.", "The remaining notes are on the crystal's structure and ground state.", "In our tests on five chlorides and bromides, the gap in r²SCAN with a U was up to 1.5 eV too narrow.", "r²SCAN+U+rVV10 can choose the wrong magnetic order, or give one to a crystal that really has none."], "structure": {"cell": {"a": 7.129, "c": 27.056}, "sites": [["Cs", "3a", 0, 0, 0], ["Rb", "6c", 0, 0, 0.2208], ["Mn", "3b", 0, 0, 0.5], ["Mn", "6c", 0, 0, 0.3856], ["Cl", "9e", 0.5, 0, 0], ["Cl", "18h", 0.1626, 0.8374, 0.5564]], "relaxed_in": "r²SCAN+U+rVV10 (U = 1.7 eV on Mn)", "starting_structure": "a calculated one, made by putting other elements into a structure from the Materials Project or the Crystallography Open Database and relaxing it with the learned potential PET-OMat"}, "values": {"refractive_index_at_long_wavelengths": 1.74, "electronic_permittivity": 3.01, "refractive_index_at_589_nm": 1.76, "refractive_index_at_589_nm_by_polarisation": {"across c": 1.76, "along c": 1.77}, "birefringence_at_long_wavelengths": 0.014, "birefringence_at_589_nm": 0.015, "abbe_number": 42, "onset_of_direct_absorption_at_1_per_μm_eV": 5.29, "onset_above_band_gap_eV": 0.0, "onset_of_direct_absorption_at_10_per_μm_eV": 6.03, "direct_absorption_at_589_nm_per_μm": 0, "efficiency_of_an_ideal_solar_cell_0.5_μm_thick_by_direct_absorption_percent": 0.0}, "ground_state": {"method": "r²SCAN+U+rVV10", "program": "dft", "energy_above_hull_meV_per_atom": 4, "magnetic_order": "antiferromagnetic"}, "notes_on_the_results": {"notes": ["Every transition is moved up by 0.87 eV, which makes the least direct gap 5.29 eV, as in HSE06. That is also its band gap, to within 0.02 eV.", "The transition across r²SCAN+U+rVV10's least direct gap is weak: its Kane energy 2|p|²/m is 0.55 eV, as a mean over polarisations (0.83 across c and 0.00 along c). That is summed over the 2 transitions within about 0.03 eV of the lowest. The first transition at that point whose mean Kane energy is 1 eV or more lies 1.18 eV higher.", "Some polarisation reaches 1 per μm at 5.29 eV, and at 5.41 eV all of them do, a spread of 0.13 eV. By axis, it is first reached at 5.29 eV across c and 5.41 eV along c.", "Up to 12 eV, the mean ε₂, smoothed by 0.1 eV, has peaks of 2.6 at 7.1 eV, 3.7 at 8.7 eV and 3.9 at 10.2 eV."]}, "run_times": {"this_property": ["HSE06 single point with band energies (30 atoms, 16 k-points, bands at 2 k-points, spin-polarised): 1.7 min on 32 vCPUs (Intel Xeon).", "r²SCAN+U+rVV10 single point with independent-particle optics (30 atoms, 64 k-points, 307 bands, k·p interpolation between the k-points, spin-polarised): 2.9 min on 16 vCPUs (Intel Xeon).", "r²SCAN+U+rVV10 single point with independent-particle optics (30 atoms, 64 k-points, 1 k-point for the optics, 100 empty bands, spin-polarised): 62 s on 16 vCPUs (Intel Xeon).", "Together these used 2.0 vCPU-hours."]}}